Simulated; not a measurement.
{"formula": "Mg2Mo3O8", "space_group": "P6_3mc", "property": "effective masses", "method": {"name": "r²SCAN+U without spin–orbit coupling or phonons, as the bare bands' conductivity masses, averaged over each edge's carriers at 300 K", "program": "The DFT code and BoltzTraP2 26.3.1"}, "notes": ["A carrier's mass is the harmonic mean over directions.", "The distance to the next band is the least at one k-point, among the states within 0.1 eV of the edge.", "Coordinates of k are in the reciprocal axes of the conventional cell.", "The remaining notes are on the crystal's structure and ground state.", "In our tests on oxides, the gap in r²SCAN with a U missed measured ones by 0.5 eV on average, and was about as often too wide as too narrow.", "A U works against bonds between atoms of Mo or W, and favours moments in their place: in our tests with r²SCAN, it removed the pairs of MoO₂'s measured structure, and took the real La₂Mo₂O₇ from 9 to 67 meV per atom above the hull. This crystal has such bonds, so its energy above the hull is probably too high."], "caution": "Some of these results are doubtful; see the notes after them.", "values": {"electron_mass_mₑ": 8.8, "electron_masses_by_direction_mₑ": {"in the ab plane": 7.4, "along c": 14}, "electron_density_of_states_mass_mₑ": 17, "effective_density_of_conduction_states_at_300_K_per_cm3": 1.7e+21, "conduction_bottom_at": "near k = (0.43, 0, 0)", "distance_to_the_next_conduction_band_eV": 0.0, "hole_mass_mₑ": 18, "hole_masses_by_direction_mₑ": {"in the ab plane": 14, "along c": 38}, "hole_density_of_states_mass_mₑ": 24, "effective_density_of_valence_states_at_300_K_per_cm3": 2.9e+21, "valence_top_at": "near k = (0.43, 0, 0)", "distance_to_the_next_valence_band_eV": 0.0}, "structure": {"cell": {"a": 5.764, "c": 9.909}, "sites": [["Mg", "2b", "1/3", "2/3", 0], ["Mg", "2b", "1/3", "2/3", 0.4347], ["Mo", "6c", 0.1456, 0.8544, 0.6964], ["O", "2a", 0, 0, 0.0532], ["O", "2b", "1/3", "2/3", 0.8021], ["O", "6c", 0.1678, 0.8322, 0.3129], ["O", "6c", 0.4873, 0.5127, 0.5801]], "relaxed_in": "r²SCAN+U (U = 2.7 eV on Mo)", "starting_structure": "a measured one from the Crystallography Open Database"}, "ground_state": {"method": "r²SCAN+U", "program": "dft", "energy_above_hull_meV_per_atom": 68, "magnetic_order": "none"}, "notes_on_the_results": {"on_the_method": {"known_error": "We have no test on bands as narrow as its electrons' and holes', whose masses depend strongly on the functional and the U, and whose real carriers often hop as small polarons."}}, "run_times": {"this_property": ["r²SCAN+U single point with band energies, 4 runs (26 atoms, 196 k-points): from 18 s (bands at 24 k-points) to 1.9 min (bands at 320 k-points) on 16 vCPUs, summing to 3.8 min.", "r²SCAN+U single point with band energies (26 atoms, 196 k-points, bands at 1 k-point): 27 s on 4 vCPUs (AMD EPYC).", "BoltzTraP2, band interpolation and Boltzmann transport (26 atoms, 12 bands, 65 irreducible k-points): 6 s on 4 vCPUs (AMD EPYC).", "Together these used 63 vCPU-minutes."]}}